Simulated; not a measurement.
{"formula": "Ru3CuGa4", "space_group": "Pmmm", "property": "relaxed structure and formation energy", "method": {"name": "r²SCAN", "program": "dft", "known_error": "On alloys and other crystals with few anions or none in our tests, it missed measured formation enthalpies by 0.05 eV per atom and volumes by 1.5% on average. Its competing phases and elements may have used any of our builds. Put on one zero, their energies agreed within 0.13 meV per atom in nine of ten, but about one magnetic run in fifty ended in another state."}, "notes": ["A learned potential took the relaxation's first steps, and DFT finished it. No distortion of lower symmetry was looked for, except any that an order of spins or orbitals brings, so the crystal may be unstable against one.", "The hull is built from a list of measured and predicted phases of these elements, in the same method. Most of those were relaxed by a learned potential and then loosely by DFT, which in a few left the potential's cell as it was.", "In our tests the cohesive energies of 22 transition metals missed by 0.4 eV per atom on average, and a compound carries its elements' errors in proportion.", "The states at the Fermi level are averaged over about 0.1 eV.", "A label such as Ru1 counts that element's sites, in the structure's order.", "The formation energy is relative to hcp Ru, fcc Cu and α-Ga.", "Our list of phases has no other structure of this formula, so none was compared."], "structure": {"cell": {"a": 3.1, "b": 4.098, "c": 8.491}, "sites": [["Ru", "1a", 0, 0, 0], ["Ru", "2r", 0, 0.5, 0.271], ["Cu", "1c", 0, 0, 0.5], ["Ga", "1f", 0.5, 0.5, 0], ["Ga", "1h", 0.5, 0.5, 0.5], ["Ga", "2s", 0.5, 0, 0.2402]], "relaxed_in": "r²SCAN", "before_relaxation": {"source": "a calculated one from the Alexandria database", "space_group": "Pmmm", "cell": {"a": 3.134, "b": 4.141, "c": 8.617}, "sites": [["Ru", "1a", 0, 0, 0], ["Ru", "2r", 0, 0.5, 0.2719], ["Cu", "1c", 0, 0, 0.5], ["Ga", "1f", 0.5, 0.5, 0], ["Ga", "1h", 0.5, 0.5, 0.5], ["Ga", "2s", 0.5, 0, 0.2396]]}}, "values": {"formation_energy_eV_per_atom": -0.326, "energy_above_hull_meV_per_atom": 10, "cohesive_energy_eV_per_atom": 4.59, "band_gap_eV": 0.0, "states_at_fermi_level_per_eV_per_atom": 0.23, "unenhanced_sommerfeld_coefficient_mJ_per_K2_per_mol_of_atoms": 0.55, "density_g_per_cm3": 9.94, "volume_Å3_per_atom": 13.48, "magnetic_order": "none", "dimensions_of_bonding": 3, "is_polar": false, "nearest_neighbours_Å": {"Ru–Ga": 2.49, "Cu–Ga": 2.57}, "neighbours": {"Ru1": "8 Ga (4 at 2.56 and 4 at 2.57 Å) and 6 Ru (4 at 3.08 and 2 at 3.10 Å)", "Ru2": "8 Ga (2 at 2.49, 4 at 2.58 and 2 at 2.77 Å), 2 Cu at 2.82 Å and 4 Ru (2 at 3.08 and 2 at 3.10 Å)", "Cu": "8 Ga (4 at 2.57 and 4 at 2.70 Å) and 4 Ru at 2.82 Å", "Ga1": "8 Ru (4 at 2.57 and 4 at 2.77 Å) and 6 Ga (4 at 2.89 and 2 at 3.10 Å)", "Ga2": "4 Ru at 2.49 Å, 4 Cu at 2.57 Å and 6 Ga (4 at 3.01 and 2 at 3.10 Å)", "Ga3": "6 Ru (2 at 2.56 and 4 at 2.58 Å), 2 Cu at 2.70 Å and 6 Ga (2 at 2.89, 2 at 3.01 and 2 at 3.10 Å)"}, "shortest_distances_of_other_pairs_Å": {"Cu–Cu": 3.1}, "lowest_mixture_of_other_formulas": [{"formula": "Ru5CuGa6", "space_group": "Immm", "share_of_atoms": 0.75, "formation_energy_eV_per_atom": -0.337, "structure_is_from": "Alexandria"}, {"formula": "RuGa2", "space_group": "Fddd", "share_of_atoms": 0.188, "formation_energy_eV_per_atom": -0.439, "structure_is_from": "the Materials Project"}, {"formula": "Cu", "share_of_atoms": 0.062}], "energy_above_that_mixture_meV_per_atom": 10}, "notes_on_the_results": {"notes": ["The relaxed crystal is itself among the listed phases, one from Alexandria.", "No lower state came from starting with parallel spins."]}, "run_times": {"relaxation_and_ground_state": ["The learned potential PET-MAD, first guess at the structure, which DFT may not use (8 atoms): 15 s on 4 vCPUs (AMD EPYC).", "r²SCAN single point, 5 runs (8 atoms): from 10 s (80 k-points, spin-polarised) to 20 s (792 k-points) on 4 vCPUs (AMD EPYC), summing to 74 s.", "r²SCAN relaxation (8 atoms, 378 k-points, 5 steps): 17 s on 16 vCPUs (AMD EPYC).", "r²SCAN single point with band energies (8 atoms, 420 k-points, bands at 353 k-points): 9 s on 16 vCPUs (AMD EPYC).", "Together these used 13 vCPU-minutes."]}}